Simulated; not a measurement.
{"formula": "Nb5Ru6Pd", "space_group": "Immm", "property": "electric field gradients and quadrupole couplings", "method": {"name": "r²SCAN", "program": "our DFT code", "known_error": "In our tests on 74 crystals, 83 quadrupole couplings of various elements lay typically 10% from the measured ones, and within 25% four times in five, though small ones can be far off."}, "notes": ["The gradients are for atoms at rest. Vzz is the tensor's principal value of largest size. A coupling is the size of eQVzz/h, for the isotope's tabulated quadrupole moment Q (Stone, IAEA, INDC(NDS)-0833, 2021). A site's number counts its element's sites in the structure's order.", "The gradient at Pd is what is left of large parts that cancel. In our repeats of gradients over 0.3 × 10²¹ V/m² that passed our other checks, our DFT code's and VASP's sizes differed by over a quarter at 3 of 36 sites of Pd and 12 of 55 of Pt."], "caution": "Some of these results are doubtful; see the notes after them.", "structure": {"cell": {"a": 4.324, "b": 6.74, "c": 12.814}, "sites": [["Nb", "2a", 0, 0, 0], ["Nb", "4i", 0, 0, 0.3571], ["Nb", "4j", 0.5, 0, 0.1793], ["Ru", "4h", 0, 0.2791, 0.5], ["Ru", "8l", 0, 0.23, 0.1702], ["Pd", "2d", 0.5, 0, 0.5]], "relaxed_in": "r²SCAN", "starting_structure": "a calculated one from the Alexandria database"}, "values": {"sites": {"Nb1": {"Vzz_1e21_V_per_m2": -5.0, "asymmetry": 0.33, "Vzz_axis": "along a", "isotope": "93Nb", "quadrupole_coupling_size_MHz": 38.7, "highest_NQR_line_MHz": 6.39}, "Nb2": {"Vzz_1e21_V_per_m2": -3.67, "asymmetry": 0.45, "Vzz_axis": "along c", "isotope": "93Nb", "quadrupole_coupling_size_MHz": 28.4, "highest_NQR_line_MHz": 4.65}, "Nb3": {"Vzz_1e21_V_per_m2": 0.87, "asymmetry": 0.47, "Vzz_axis": "along c", "isotope": "93Nb", "quadrupole_coupling_size_MHz": 6.71, "highest_NQR_line_MHz": 1.1}, "Ru1": {"Vzz_1e21_V_per_m2": 4.24, "asymmetry": 0.17, "isotope": "101Ru", "quadrupole_coupling_size_MHz": 47.2, "highest_NQR_line_MHz": 14.1}, "Ru2": {"Vzz_1e21_V_per_m2": -3.13, "asymmetry": 0.78, "isotope": "101Ru", "quadrupole_coupling_size_MHz": 34.8, "highest_NQR_line_MHz": 9.54}, "Pd": {"Vzz_1e21_V_per_m2": 2.45, "asymmetry": 0.03, "isotope": "105Pd", "quadrupole_coupling_size_MHz": 39.2, "highest_NQR_line_MHz": 11.7}}}, "ground_state": {"method": "r²SCAN", "program": "our DFT code", "energy_above_hull_meV_per_atom": 46, "magnetic_order": "none"}, "notes_on_the_results": {"notes": ["At Nb3, a coarser mesh of k-points changes the gradient by 10%.", "By Löwdin's projections, Nb1's d orbitals hold 4.13 electrons, and dxy + dx²−y² − (dxz + dyz)/2 − dz² is −0.13, with z along the axis of Vzz; Nb2's d orbitals hold 4.10 electrons, and dxy + dx²−y² − (dxz + dyz)/2 − dz² is −0.06, with z along the axis of Vzz; Nb3's d orbitals hold 4.10 electrons, and dxy + dx²−y² − (dxz + dyz)/2 − dz² is −0.04, with z along the axis of Vzz. These counts move charge from anions to cations, so they compare only between sites with like neighbours, and to about 0.03 electron. A positive imbalance makes Vzz more positive, but uneven p orbitals, which aren't counted, often outweigh it.", "At Ru1, Ru2 and Pd, a coarser mesh of k-points may change the gradient by up to a quarter, or by 0.04 × 10²¹ V/m² where it is small."]}, "run_times": {"this_property": ["Our DFT code, r²SCAN single point with electric field gradients (12 atoms, 1,080 k-points): 18 s on 16 vCPUs (AMD EPYC).", "Our DFT code, r²SCAN single point with electric field gradients (12 atoms, 480 k-points): 39 s on 4 vCPUs (AMD EPYC).", "Our DFT code, r²SCAN single point (12 atoms, 480 k-points): 29 s on 4 vCPUs (AMD EPYC).", "Together these used 9.3 vCPU-minutes."]}}